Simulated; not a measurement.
{"formula": "CoGaAlO4", "space_group": "P4_122", "property": "Bader charges", "method": {"name": "r²SCAN+U (U = 2.3 eV on Co), with Bader's analysis of the density", "program": "our DFT code", "known_error": "In our tests on over 100 crystals, our DFT code's and VASP's mean charges of an element differed by 0.01 e in the median, and by about 0.3 e at most, in perchlorates, where our DFT code's match a calculation with all the electrons."}, "notes": ["A Bader charge is not an oxidation state: in a salt it's usually smaller, and in an alloy it also counts how the atoms share the space.", "Our own script averages the atoms' charges, and gives any maximum of the density on a bond between two like atoms of a non-metal or metalloid to those atoms.", "The remaining notes are on the crystal's structure and ground state.", "In our tests on oxides, the gap in r²SCAN with a U missed measured ones by 0.5 eV on average, and was about as often too wide as too narrow.", "r²SCAN+U can choose the wrong magnetic order, or give one to a crystal that really has none."], "values": {"mean_charges_e": {"Co": 1.38, "Ga": 2.01, "Al": 2.56, "O": -1.49}, "mean_basin_volumes_Å3": {"Co": 8.6, "Ga": 6.7, "Al": 3.8, "O": 12.5}}, "structure": {"cell": {"a": 5.825, "c": 8.151}, "sites": [["Co", "4a", 0, 0.2412, 0], ["Ga", "4b", 0.5, 0.2422, 0], ["Al", "4c", 0.2572, 0.2572, 0.375], ["O", "8d", 0.0007, 0.2636, 0.7445], ["O", "8d", 0.2622, 0.4924, 0.9926]], "relaxed_in": "r²SCAN+U (U = 2.3 eV on Co)", "starting_structure": "a calculated one from the Open Quantum Materials Database"}, "ground_state": {"method": "r²SCAN+U", "program": "our DFT code", "energy_above_hull_meV_per_atom": 65, "magnetic_order": "antiferromagnetic"}, "notes_on_the_results": {"notes": ["The remaining notes are on the crystal's structure and ground state.", "Another structure of this formula, one from OQMD in space group P4_122 too but with its atoms arranged differently, lies 59 meV per atom below the crystal."]}, "run_times": {"this_property": ["Our DFT code, r²SCAN+U single point with Bader charges (56 atoms, 96 k-points, spin-polarised): 2.2 min on 16 vCPUs (Intel Xeon)."]}}